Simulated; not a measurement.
{"step": "AlFI* → AlI* + F*", "face": "CoAl(110)", "about": "Part of a network of reactions for the thermal atomic layer deposition of CoAl on itself. The slab was cut from the crystal at rev-vdW-DF2's lattice (a = 2.839 Å), and is 6.2 Å thick, with its lowest 50% of atoms held and Al and Co outermost. It's the face that NiAl and RhAl have lowest in rev-vdW-DF2, and its surface energy is 5% above that of CoAl's own lowest, (210), at the middle of the film's range of chemical potentials. In rev-vdW-DF2's tests of this slab with Cl, CO and an adatom, a finer k-mesh than the energies' moved an energy of adsorption by up to 0.02 eV (0.8%), a wider cell (where the site was the same) by 0.006 eV (0.3%), and more held layers by 0.04 eV (1.9%), where the percentages are of those energies' mean size. The clean slab has no moment in rev-vdW-DF2, but r²SCAN+rVV10 has a magnetic state that is 41 meV an atom lower, which isn't used.", "method": "Plane-wave PAW DFT in our DFT code. rev-vdW-DF2 made the structures and vibrations, from starts that learned potentials proposed, and r²SCAN+rVV10, optB88-vdW and RPBE are single points on those structures. optB88-vdW is close kin to rev-vdW-DF2, so their agreement shows little, and RPBE has no dispersion, so it binds large fragments too weakly. A star marks what is adsorbed. Each fragment is alone in its cell on a clean face, where a film that grows is crowded and rough. Energies are electronic, with no zero-point energy unless they say so. The slab is Al32Co32, with its lowest 32 atoms held, in a cell of 0.91 nm² by 22.5 Å, with a dipole correction. Its k-mesh is 2×2 shifted for structures and 3×3 shifted for energies, which are extrapolated from a Gaussian smearing of 0.2 eV. Each energy had a search for lower electronic states. rev-vdW-DF2's also tested for a magnet, and the other methods have spin only where it found one. Wavenumbers are with the slab held still, so by the reduced mass the stretch of a bond to one of its atoms is too low, by up to about half where that atom is much the lighter. Reactants and products are each at their lowest found, and apart, from runs that aren't among those timed here. Atoms count as bonded within 1.22 times the sum of their covalent radii plus 0.1 Å, and hollows of different stacking aren't told apart.", "search": "The learned potential PET-MAD began 18 scans and 40 guesses with the bonds half made, and refined the lowest, which it also tried at 24 other places. Another learned potential climbed from 32 copies of the lowest tops. A second search began from a low pose of AlFI* that DFT had relaxed, and DFT also tried pulling that apart. DFT tried 3 of the lowest paths, and a lower one may exist. Moves between sites and conformers are taken to be faster than the step. One calculator jumped between all these structures, which is the likely cause of any warning on its trajectory's energy.", "known_errors": ["Against 15 barriers of small molecules on Ru, Rh, Ir and NiAl, derived from measurements (three are those of functionals that match molecular beams, one of them RPBE), the mean absolute error was 0.41 eV (46% of the mean size) in rev-vdW-DF2, 0.50 (55%) in r²SCAN+rVV10, 0.35 (39%) in optB88-vdW and 0.16 (18%) in RPBE. On average rev-vdW-DF2 put the 7 from the gas 0.56 eV (77%) too low, the 5 splittings on the surface 0.29 eV (31%) too low and the 3 recombinations 0.28 eV (22%) too high. In rev-vdW-DF2, 29 differences between them of over 0.2 eV (0.87 on average) were 58% off, and 86% had the right sign. So rev-vdW-DF2 missed our pass mark (0.2 eV and 25%, with differences under 50% off and 85% right in sign). RPBE met it. Trends between faces are barely tested. No measured case had a halogen, a precursor or a large ligand, or was on Mo or a silicide.", "In all 26 whole reactions that were checked against tabulated enthalpies (of metal halides, carbonyls and RuO₄), all four methods put the way from the gaseous precursor to the film too far uphill, by a mean 1.6 to 1.9 eV a molecule (47% to 57% of the mean size). Their spread doesn't show this error, and how it's shared among the steps is unknown.", "A random 162 steps were searched again on PET-MAD alone, about three times as hard and from another seed. In rev-vdW-DF2 its top was over 0.1 eV lower (about 14% of a typical barrier) in 24, and that much higher in 11. Only 10 of the lower ones were converged saddles that lead to the products, and those were at most 0.5 eV lower.", "As a test of the program alone, VASP made r²SCAN+rVV10 single points on the same structures for 1099 steps of smaller fragments without spin. Its barriers differed from our DFT code's by a mean 0.004 eV (0.6% of their mean size), and by at most 0.03."], "outcome": "The top is a saddle that was converged on DFT's forces, with a negative curvature along its mode. DFT relaxations from its two sides gave the structures before and after it. Those could stop at 0.05 eV/Å, so either may be a shelf and no true minimum.", "top_above_the_reactants_eV": {"rev-vdW-DF2": 1.49, "r²SCAN+rVV10": 1.6, "optB88-vdW": 1.36, "RPBE": 1.3, "range": "0.30 eV, 21% of their mean size (0.24 eV without RPBE)"}, "reaction_energy_eV": {"rev-vdW-DF2": 1.36, "r²SCAN+rVV10": 1.4, "optB88-vdW": 1.24, "RPBE": 1.19, "range": "0.21 eV, 16% of their mean size (0.16 eV without RPBE)", "signs": "agree"}, "rates": {"about": "By transition-state theory, at kT/h over the highest in free energy of the top and the two sides, with no tunnelling, diffusion or count of equivalent paths. Where two fragments meet, a constant is per site, and is to be multiplied by both coverages. The adsorbate's atoms vibrate harmonically on a rigid slab, with imaginary modes and those under 50 cm⁻¹ raised to that, which understates the entropy of what is loosely bound.", "°C": [200, 300, 400], "forward": {"rev-vdW-DF2_zero_point_change_to_the_top_eV": -0.02, "rev-vdW-DF2_prefactor_over_the_top_at_300_°C_per_s": "4.0e+12", "log10_rate_constant_per_s": {"rev-vdW-DF2": [-3.0, -0.3, 1.7], "r²SCAN+rVV10": [-4.2, -1.3, 0.8], "optB88-vdW": [-1.7, 0.8, 2.6], "RPBE": [-1.0, 1.4, 3.1], "range": [3.2, 2.7, 2.3], "range_without_RPBE": [2.5, 2.1, 1.8]}}, "backward": {"rev-vdW-DF2_zero_point_change_to_the_top_eV": -0.01, "rev-vdW-DF2_prefactor_over_the_top_at_300_°C_per_s": "4.9e+12", "log10_rate_constant_per_s": {"rev-vdW-DF2": [11.4, 11.7, 11.8], "r²SCAN+rVV10": [10.7, 11.1, 11.3], "optB88-vdW": [11.5, 11.7, 11.9], "RPBE": [11.6, 11.8, 12.0], "range": [0.9, 0.7, 0.7], "range_without_RPBE": [0.8, 0.6, 0.6]}}}, "in_rev-vdW-DF2": {"apart": {"AlFI*": "Al to 2 Al and 2 Co; I to 2 Al and 2 Co", "AlI*": "Al to 2 Al and 2 Co", "F*": "F to 1 Al and 1 Co"}, "along_the_path": {"before": {"eV_against_the_top_on_the_structures_mesh": -0.63, "parting_Al1–F2_Å": 1.79, "bonded": "Al to 2 Al and 2 Co; F to 1 Al"}, "top": {"eV_against_the_top_on_the_structures_mesh": 0.0, "parting_Al1–F2_Å": 2.69, "bonded": "Al to 2 Al and 2 Co; F to 1 Al"}, "after": {"eV_against_the_top_on_the_structures_mesh": -0.06, "parting_Al1–F2_Å": 3.12, "bonded": "Al to 2 Al and 2 Co; F to 1 Al and 1 Co"}}, "at_the_top": {"bonds_to_the_slab_Å": {"Al1–Co(s)": [2.35, 2.4], "Al1–Al(s)": [2.71, 2.78], "F2–Al(s)": [1.78]}, "own_bonds_Å": {"Al1–I3": 2.48}, "bader_charge_e": -0.06, "bader_charges_e": {"Al1": 1.5, "F2": -0.88, "I3": -0.68}, "work_function_eV": {"clean": 5.0, "with_it": 5.35}, "d_band_centre_of_the_bonded_atoms_when_clean_eV": -0.72, "largest_move_of_a_slab_atom_Å": 0.12, "wavenumbers_cm-1": "135i 20 21 89 101 127 182 440 455", "structure_Å": "Al1 0.00 0.00 1.76; F2 2.36 -1.29 1.59; I3 -0.23 0.15 4.22; Al(s) -1.75 1.15 -0.07; Al(s) 1.60 -1.25 -0.03; Co(s) 0.74 1.10 -0.18; Co(s) -0.86 -1.18 -0.14"}}, "doubts": ["Some of these results are doubtful; see the notes after them."], "notes_on_the_results": {"doubts": ["AlFI* is 0.50 eV higher in rev-vdW-DF2 in the lowest pose found with no bond past the usual limit."]}, "run_times": ["a search for a fragment's poses with the learned potential PET-MAD (67 atoms): 360 s on 16 vCPUs (AMD EPYC).", "a search for a step's saddles with the learned potential PET-MAD, 2 runs (67 atoms): 337 to 876 s each on 16 vCPUs (AMD EPYC).", "rev-vdW-DF2 search for a saddle and its ends in our DFT code, with the learned potential PET-MAD choosing the steps, 4 runs (67 atoms): 194 to 620 s each on 16 vCPUs (AMD EPYC, Intel Xeon).", "rev-vdW-DF2 relaxation of a slab in our DFT code (64 atoms): 17 s on 16 vCPUs (AMD EPYC).", "rev-vdW-DF2 single point on a slab in our DFT code, with a search for lower electronic states, 3 runs (64 to 67 atoms): 11 to 984 s each on 16 vCPUs (AMD EPYC).", "r²SCAN+rVV10 single point on a slab in our DFT code, with a search for lower electronic states, 2 runs (64 to 67 atoms): 62 to 114 s each on 16 vCPUs (AMD EPYC).", "optB88-vdW single point on a slab in our DFT code, with a search for lower electronic states, 2 runs (64 to 67 atoms): 23 to 225 s each on 16 vCPUs (AMD EPYC, Intel Xeon).", "RPBE single point on a slab in our DFT code, with a search for lower electronic states, 2 runs (64 to 67 atoms): 15 to 64 s each on 16 vCPUs (AMD EPYC).", "searches for saddles and their ends with a learned potential, and not DFT (67 atoms): 12 s on one shared H100.", "rev-vdW-DF2 force constants of an adsorbate by finite differences in our DFT code (67 atoms): 134 s on 16 vCPUs (AMD EPYC)."]}